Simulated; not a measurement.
{"material": "amorphous As₄₀Se₄₃Te₁₇", "nominal_atomic_percent": {"As": 40.0, "Se": 43.0, "Te": 17.0}, "how_its_cells_were_made": "A learned potential (a NEP) cooled 6 melts of about 100 atoms (starting temperature 1200 K) at 0.7 K/ps, under 0.3 GPa, and another, PET-MAD, annealed them. VASP, in r²SCAN+rVV10 without spin, then relaxed each glass's atoms and volume at 0 K. The melts were cooled under a load, which was chosen to bring six trial glasses near their measured densities. So fast a quench leaves more disorder than a real glass has, and the composition may really crystallise or unmix.", "cell": "Number 2 of 6. One cell's values scatter about the glass's.", "atoms_in_the_cell": {"As": 40, "Se": 43, "Te": 17}, "structure": {"method": "A learned potential's quench, last relaxed in r²SCAN+rVV10 by our DFT code.", "cubic_cell_side_angstrom": 14.432, "positions_angstrom": {"As": [[6.13, 4.89, 0.25], [11.48, 12.94, 7.41], [14.01, 13.64, 2.69], [2.86, 1.42, 8.39], [8.7, 1.9, 9.74], [8.85, 0.89, 6.45], [12.68, 3.9, 11.89], [0.55, 9.69, 11.1], [13.98, 10.4, 7.83], [10.07, 6.99, 13.21], [13.64, 9.96, 13.17], [6.12, 13.2, 13.42], [11.34, 1.03, 7.37], [2.68, 9.95, 3.07], [8.8, 13.57, 1.65], [10.18, 9.64, 1.27], [11.92, 7.4, 3.48], [3.25, 13.61, 3.37], [0.94, 1.59, 1.14], [1.22, 12.1, 11.39], [1.57, 2.97, 12.11], [7.79, 8.21, 9.31], [4.25, 2.08, 1.04], [9.67, 1.95, 13.32], [1.13, 0.31, 4.29], [0.59, 11.5, 5.8], [3.29, 9.16, 8.3], [13.61, 3.27, 5.19], [11.75, 2.72, 2.22], [6.4, 9.48, 5.94], [4.82, 3.47, 6.12], [7.13, 4.76, 9.05], [4.64, 12.64, 9.12], [5.21, 10.93, 10.92], [4.47, 8.28, 0.71], [11.78, 12.56, 11.11], [1.24, 5.67, 6.33], [1.56, 5.29, 13.12], [10.9, 8.8, 8.76], [9.96, 12.85, 14.01]], "Se": [[11.54, 11.62, 0.95], [8.01, 1.0, 11.88], [1.06, 8.44, 7.69], [3.65, 12.06, 5.13], [7.74, 0.17, 8.44], [13.63, 5.76, 13.11], [10.18, 12.3, 9.32], [14.26, 12.27, 13.4], [6.98, 10.18, 8.17], [14.42, 3.39, 10.33], [5.88, 6.81, 8.94], [12.2, 9.15, 6.75], [2.62, 8.73, 11.9], [1.39, 6.49, 4.06], [2.56, 11.47, 8.52], [6.21, 6.32, 12.73], [11.09, 1.38, 9.71], [2.1, 8.65, 1.08], [7.22, 12.11, 11.53], [3.45, 3.64, 9.28], [5.07, 9.6, 2.62], [6.91, 12.16, 1.0], [2.75, 0.45, 0.02], [4.08, 8.84, 6.02], [9.18, 5.57, 11.39], [3.68, 0.06, 10.28], [13.68, 4.02, 2.85], [4.67, 6.1, 1.76], [7.12, 3.99, 6.78], [0.54, 13.85, 6.41], [2.36, 3.35, 1.88], [9.34, 7.34, 7.63], [11.78, 10.17, 11.62], [13.26, 5.33, 6.42], [5.58, 3.38, 10.26], [4.54, 1.13, 6.63], [4.72, 3.33, 13.45], [1.56, 3.34, 5.65], [11.4, 0.31, 13.71], [14.21, 2.05, 13.46], [12.47, 7.28, 9.95], [11.96, 8.03, 1.13], [2.25, 11.99, 1.84]], "Te": [[14.36, 8.63, 3.97], [9.21, 5.73, 2.8], [4.07, 11.52, 13.21], [2.37, 6.4, 10.9], [9.46, 12.89, 5.64], [11.83, 0.44, 3.57], [6.26, 12.17, 5.46], [10.16, 9.34, 3.91], [13.94, 13.28, 9.74], [13.03, 11.61, 4.09], [6.6, 0.49, 3.94], [5.96, 3.17, 3.76], [11.21, 5.13, 9.81], [10.13, 3.47, 4.14], [8.12, 1.56, 1.01], [9.77, 4.83, 0.22], [7.7, 8.17, 13.65]]}}, "density": {"method": "The volume that VASP's r²SCAN+rVV10 gave after the learned potential's quench.", "known_error": "It was about 4% under the measured density in 32 chalcogenide glasses and films.", "g_per_cm3": 4.73}, "thermal_conductivity": {"method": "Calculated by the harmonic theory of Allen and Feldman, in r²SCAN+rVV10 without spin, by our plane-wave PAW DFT code. That relaxed the cell's atoms again at its volume, to 0.003 eV/Å, and found its force constants by perturbation theory, at 300 eV and Γ. They were interpolated to 4×4×4 wavevectors, with the long-ranged forces of the Born charges. A mode's diffusivity sums its couplings to the others by the heat flux, and we gave that sum's delta function a Gaussian's standard deviation of 0.35 meV, which is four spacings of the lower half of the modes. The modes have Bose–Einstein statistics, and the structure is frozen at every temperature. Anharmonicity, the long free paths of sound waves, any electrons' heat and a film's interfaces are left out.", "known_error": "It usually reads low, and it failed its check on changes. For about 35 chalcogenide glasses and films at room temperature, it gave a median of about 0.75 of the measured value, and 0.6 to 1.15 for eight in ten. Most bulk selenides read about 0.7, as did Ge₂Sb₂Te₅, the best-measured film, while one laboratory's films and two Te-rich glasses mostly read high. It followed the changes among bulk Ge–Ga–Se glasses, but among like tellurides it did worse than assuming none. Other temperatures are unchecked, and many such glasses soften or crystallise below 600 K.", "cautions": ["Some of these results are doubtful; see the notes after them."], "at_300_k_w_per_m_k": 0.137, "along_x_y_and_z_at_300_k_w_per_m_k": [0.142, 0.148, 0.121], "by_temperature_w_per_m_k": {"100 K": 0.125, "150 K": 0.132, "200 K": 0.135, "250 K": 0.136, "300 K": 0.137, "400 K": 0.138, "500 K": 0.138, "600 K": 0.139}, "notes_on_the_results": {"cautions": ["In this cell, some interpolated modes away from Γ are imaginary, and are left out."]}}, "dielectric_response": {"method": "Perturbation theory in r²SCAN+rVV10 by our DFT code, on one shifted k-point, with the ions' part from the harmonic modes at Γ. One soft mode can dominate that part in a cell.", "known_error": "These weren't checked against measurements, and defect levels in a quenched cell's gap can inflate them. In 99 chalcogenide cells the electronic constant was a median 6% above that of a method in VASP, and the static one 9%.", "electronic_dielectric_constant": 10.7, "static_dielectric_constant": 16.2, "mean_born_charges_e": {"As": 1.46, "Se": -1.19, "Te": -0.43}}, "run_times": ["r²SCAN+rVV10 relaxation, perturbation theory with a field and Allen–Feldman sums in our DFT code (100 atoms): 1,150 s on 16 vCPUs (AMD EPYC)."]}